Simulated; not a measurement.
{"formula": "BaCaMnS3", "space_group": "Cmcm", "property": "electric field gradients and quadrupole couplings", "method": {"name": "r²SCAN+rVV10", "program": "dft", "known_error": "In our tests on 74 crystals, none a known magnet or with a U, 83 quadrupole couplings lay typically 10% from the measured ones, but small ones can be far off, and in four salts with nearly degenerate d orbitals Fe's Mössbauer splittings were mostly 1.6 to 3 times too large."}, "notes": ["The gradients are for atoms at rest. Vzz is the tensor's principal value of largest size. A coupling is the size of eQVzz/h, for the isotope's tabulated quadrupole moment Q (Stone, IAEA, INDC(NDS)-0833, 2021). A site's number counts its element's sites in the structure's order.", "The gradients are those of the magnetic state, whose order, uneven filling of the orbitals or slight distortion can give a site a gradient or an asymmetry that the structure's symmetry forbids. Where it makes a site's atoms differ, the largest is given. An NQR line leaves out the hyperfine field of that order, which would split it.", "The remaining notes are on the crystal's structure and ground state.", "Without a U, the gap in r²SCAN+rVV10 of a compound with moments on an open d shell can be several times too narrow.", "r²SCAN+rVV10 can choose the wrong magnetic order, or give one to a crystal that really has none."], "caution": "Some of these results are doubtful; see the notes after them.", "structure": {"cell": {"a": 4.116, "b": 13.625, "c": 10.521}, "sites": [["Ba", "4c", 0, 0.2537, 0.25], ["Ca", "4a", 0, 0, 0], ["Mn", "4c", 0, 0.5309, 0.25], ["S", "4c", 0, 0.9342, 0.25], ["S", "8f", 0, 0.3661, 0.5704]], "relaxed_in": "r²SCAN+rVV10", "starting_structure": "a calculated one from the Open Quantum Materials Database"}, "values": {"sites": {"Ba": {"Vzz_1e21_V_per_m2": -1.6, "asymmetry": 0.78, "isotope": "137Ba", "quadrupole_coupling_size_MHz": 9.16, "highest_NQR_line_MHz": 5.02}, "Ca": {"Vzz_1e21_V_per_m2": 0.55, "asymmetry": 0.17, "isotope": "43Ca", "quadrupole_coupling_size_MHz": 0.546, "highest_NQR_line_MHz": 0.117}, "Mn": {"Vzz_1e21_V_per_m2": -2.94, "asymmetry": 0.29, "Vzz_axis": "along c", "isotope": "55Mn", "quadrupole_coupling_size_MHz": 23.5, "highest_NQR_line_MHz": 6.93}, "S1": {"Vzz_1e21_V_per_m2": 4.08, "asymmetry": 0.86, "isotope": "33S", "quadrupole_coupling_size_MHz": 6.84, "highest_NQR_line_MHz": 3.82}, "S2": {"Vzz_1e21_V_per_m2": 2.65, "asymmetry": 0.14, "isotope": "33S", "quadrupole_coupling_size_MHz": 4.45, "highest_NQR_line_MHz": 2.23}}}, "ground_state": {"method": "r²SCAN+rVV10", "program": "dft", "energy_above_hull_meV_per_atom": 40, "magnetic_order": "antiferromagnetic"}, "notes_on_the_results": {"notes": ["By Löwdin's projections, Mn's d orbitals hold 5.42 electrons, and dxy + dx²−y² − (dxz + dyz)/2 − dz² is −0.03, with z along the axis of Vzz. These counts move charge from anions to cations, so they compare only between sites with like neighbours, and to about 0.03 electron. A positive imbalance makes Vzz more positive, but uneven p orbitals, which aren't counted, often outweigh it.", "Where the asymmetry is near 1, Vzz's sign and axis say little."]}, "run_times": {"this_property": ["r²SCAN+rVV10 single point with electric field gradients (24 atoms, 72 k-points, spin-polarised): 39 s on 16 vCPUs (AMD EPYC).", "r²SCAN+rVV10 single point (24 atoms, 72 k-points, spin-polarised): 56 s on 16 vCPUs (AMD EPYC).", "Together these used 25 vCPU-minutes."]}}